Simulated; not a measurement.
{"formula": "Ti5FeSb2", "space_group": "I4/mcm", "property": "plasma frequency and Fermi velocity", "method": {"name": "r²SCAN", "program": "The DFT code and BoltzTraP2 26.3.1", "known_error": "In our tests on 28 metals, its plasma frequencies missed the measured ones by 13% in the median and were mostly too high, most of all in the magnets Fe and FeSn, at 1.7 and 2.6 times the measured."}, "notes": ["BoltzTraP2 interpolated the bands from 210 irreducible k-points. The sums over the Fermi surface are at 300 K, without spin–orbit coupling. The plasma frequency is Drude's, unscreened. All electrons are taken to have one mean free path λ, which isn't calculated. Correlations that make electrons heavier are left out.", "These are the figures of the magnetic order that is given, and can change much with that order.", "The remaining notes are on the crystal's structure and ground state.", "r²SCAN puts the magnetic metals Cr, Fe and Co too low in energy beside many of their compounds, so one that has been made can seem unstable, most of all where that element is among its competing phases.", "r²SCAN can give a metal moments that are too large, or that the real one lacks, and can choose the wrong order."], "caution": "The crystal's structure or ground state is in some doubt; see the notes after the results.", "values": {"plasma_frequency_eV": 2.54, "rms_fermi_velocity_1e5_m_per_s": 2.17, "resistivity_times_mean_free_path_1e-16_ohm_m2": 18.7, "lowest_plasma_frequency_eV": 2.08, "highest_plasma_frequency_eV": 3.26, "resistivity_times_mean_free_path_along_best_axis_1e-16_ohm_m2": 11.9, "resistivity_times_mean_free_path_along_worst_axis_1e-16_ohm_m2": 26.0, "spin_polarisation_of_current_percent": -28}, "structure": {"cell": {"a": 10.438, "c": 5.104}, "sites": [["Ti", "4b", 0, 0.5, 0.25], ["Ti", "16k", 0.0725, 0.2064, 0], ["Fe", "4a", 0, 0, 0.25], ["Sb", "8h", 0.1636, 0.6636, 0]], "relaxed_in": "r²SCAN", "starting_structure": "a calculated one from the Materials Project"}, "ground_state": {"method": "r²SCAN", "program": "dft", "energy_above_hull_meV_per_atom": 31, "magnetic_order": "ferromagnetic", "kind_of_order_is_decided_in_this_method": false}, "notes_on_the_results": {"notes": ["The plasma frequency is 2.08 eV in the ab plane and 3.26 along c, with a root mean square of 2.54.", "The resistivity times λ is 26.0 × 10⁻¹⁶ Ω m² in the ab plane and 11.9 along c, with a harmonic mean of 18.7.", "The mean plasma frequency is 1.52 eV for the majority spin and 2.03 eV for the minority spin, which add in squares. In these sums the two spins have 0.52 and 0.38 states per eV and atom, with root-mean-square velocities of 1.71 and 2.69 × 10⁵ m/s. With one relaxation time, the current's spin polarisation is 28%, in favour of the minority spin.", "The remaining notes are on the crystal's structure and ground state.", "The magnetic order is undecided, since the lowest states are too close to rank with confidence."]}, "run_times": {"this_property": ["r²SCAN single point with band energies, 5 runs (16 atoms, 320 k-points, spin-polarised): from 26 s (bands at 42 k-points) to 61 s (bands at 320 k-points) on 16 vCPUs (AMD EPYC), summing to 3.8 min.", "BoltzTraP2, band interpolation and Boltzmann transport, 3 runs (16 atoms): from 4 s (20 bands, 42 irreducible k-points) to 5 s (21 bands, 210 irreducible k-points) on 4 vCPUs (AMD EPYC), summing to 14 s.", "Together these used 62 vCPU-minutes."]}}